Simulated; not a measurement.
{"title": "HF breaking the Si–N back bond of (*N)₃Si(NH₂), with a neighbouring group of the surface as the proton's relay, on β-Si₃N₄(10-10) with 4.5 NH₂ and 4.5 NH per nm²", "sort": "cleavage of a back bond", "process": "chemical etching, by neutral molecules or atoms in a vacuum, with no ions, light or solvent", "equation": "(*N)₃Si(NH₂) + HF(g) → (*N)₂SiF(NH₂) + *NH", "notation": "A star marks an atom that is bound to the rest of the solid, a dot a dangling bond, and (g) one molecule or atom in the gas.", "surface": "β-Si₃N₄(10-10) with 4.5 NH₂ and 4.5 NH per nm².", "molecules": ["HF, hydrogen fluoride"], "series": [{"series": "A molecule breaks one of a surface atom's bonds (the etchant: HF; the surface: β-Si₃N₄(10-10) with 4.5 NH₂ and 4.5 NH per nm²; the site: 1; the bond: to *N (a back bond); the atom's end groups: (NH₂); the atom's bonds to the solid: 3)", "what_changes": "the proton's relay", "here": "a group of the surface"}, {"series": "A molecule breaks one of a surface atom's bonds (the etchant: HF; the proton's relay: a group of the surface; the surface: β-Si₃N₄(10-10) with 4.5 NH₂ and 4.5 NH per nm²; the site: 1; the bond: to *N (a back bond); the atom's bonds to the solid: 3)", "what_changes": "the atom's end groups", "here": "(NH₂)"}, {"series": "A molecule breaks one of a surface atom's bonds (the etchant: HF; the proton's relay: a group of the surface; the atom's end groups: (NH₂); the atom's bonds to the solid: 3; the kind of bond: one to the solid)", "what_changes": "the surface and its site, and where an atom has unlike bonds the one that breaks", "here": "β-Si₃N₄(10-10) with 4.5 NH₂ and 4.5 NH per nm²; site 1; (*N)₃Si(NH₂); bond to *N (a back bond)"}], "method": {"slab": "The slab was cut from the bulk crystal, with six planes of Si. Its lowest layers are held at the bulk's places, and their cut bonds are capped with H. Its top was annealed with the learned potential PET-MAD-S 1.6, and r²SCAN+rVV10 then chose among several forms. For this record DFT relaxed all but the 48 held atoms of the slab's 120 (Si₃₆N₅₄H₃₀), in a periodic cell of 11.56 by 11.56 Å at 98° (1.32 nm²) that is 22.5 Å high. The cell's sides and the held atoms' places were set beforehand, with our DFT code, another plane-wave PAW code.", "dft": "Plane-wave PAW DFT in VASP 6.6.1, with a cutoff of 500 eV, the Γ point alone, Gaussian smearing of 0.01 eV and a dipole correction. Each gas is one molecule in a box, at the same cutoff. The PAW datasets are VASP's F_GW_new, H_GW, N_GW_new and Si, whose projectors are applied in real space on slabs. Structures were converged on r²SCAN+rVV10's own forces, to 0.03 eV/Å unless a doubt says otherwise, by our optimiser, in which a learned potential only chooses the next point. Each energy is then a single point from a fresh start, with its total moment held at a whole number. Where a closed shell on a slab had orbitals that polarise easily, or a narrow gap, a start with opposed moments was tried too, and a triplet if that won, if the gap was narrow or, in r²SCAN+rVV10, if one atom had filled and empty levels close together. A molecule with a small gap was tried at other total moments. Other methods began from r²SCAN+rVV10's moments, and on a slab kept an open shell's total. The lowest state is given, and that search can miss a lower one. The values in HSE06-D3(BJ), rev-vdW-DF2 and RPBE are such single points on r²SCAN+rVV10's structures, and not those methods' own minima or saddles. RPBE has no dispersion term, so can put a state that dispersion binds, as it does a large adsorbed molecule, far too high. Short launches in RPBE start each run, seed its spins, and print the charges of r²SCAN+rVV10's orbitals, which they then hold still. Their energies and forces, of which VASP can warn, aren't used. HSE06's exact exchange is on VASP's coarser grid (PRECFOCK = Fast), which by an estimate puts about 1% of such cases off by 0.02 to 0.05 eV, or over 10% of a small value.", "search": "Paths were searched with the potential PET-MAD (PET-MAD-S 1.6, learned from r²SCAN without spin), with D3(BJ) added. From 10 choices of reacting atoms it relaxed 168 poses with the bonds half made, tried to climb from 18 of them to saddles, and drove the bonds from 42 other starts, and found 14 paths, repeats included. 3 of the lowest paths were then tried in DFT. The record gives one that runs downhill from the gas if there is one, and otherwise the lowest, preferring those without side reactions. Each saddle has a negative curvature in DFT, and was followed down on both sides. A lower path, or another reaction altogether, may exist. Any barrier between the gas and the path's start wasn't searched for in DFT. Beside those counts, a second search from 35 new starts, with another learned potential, offered DFT no further path. The lowest product was also sought by a second search, from new starts. Paths were only sought at the bonds that have a relay nearby, but products at any of the site's like bonds. Adsorbed forms were then sought again, by 114 relaxations on PET-MAD, this time also keeping those in which a proton passes to a base. Some began on the nearby NH₂ groups, which was only tried for hydrogen halides. DFT relaxed none of the new forms.", "clusters": "A value “on a cluster” is the slab's in HSE06-D3(BJ), plus the named method's less HSE06-D3(BJ)'s on H20FN9Si5, which is cut from each structure around the reacting atoms, with H on its 14 cut bonds. A gas is its own cluster. Those runs are PySCF's, all-electron and scalar-relativistic (X2C), with density fitting and no counterpoise correction. The functionals are in x2c-TZVPPall with added diffuse functions, and the VV10 and rVV10 terms are evaluated on densities that were converged without them. Whatever the cluster leaves out, such as most of a molecule's binding by dispersion, stays the hybrid's. As a test of the cut, the change from r²SCAN+rVV10 to HSE06-D3(BJ) in the barrier differs by 0.05 eV between cluster and slab, or 3% of that value. In six steps of deposition, ωB97M-V's values on a cluster lay a mean 0.07 eV (6%) from its values on the whole slab in our DFT code, mostly binding more, and 0.19 eV (25%) for one adsorption.", "zero_point_terms": "They are harmonic, from the vibrations of 14 atoms at and around the reacting bonds, with all the others held. DFT's are from central differences of 0.03 Å, which soften the turning of an X–H, so that a free H₂'s or HF's reads up to about 200i cm⁻¹. "}, "known_errors": ["Where 17 saddles from the same search were set against experiments, mostly for small molecules on silicon and metals, r²SCAN+rVV10's energy from the gas was off by 0.38 eV on average (70% of their mean size), and too low in 16. Against seven measured activation energies of eliminations from silanes, halodisilanes and germanes in the gas, r²SCAN+rVV10 with zero-point terms was off by 0.18 eV on average (8%), and missed our mark on the changes between like reactions (0.28 eV off, or about 100% of their mean size). On those molecules ωB97M-V (7%) and CCSD(T) (5%) met our marks. The highest step of one atom's removal didn't predict the measured activation energies of eight whole etches of Si and SiO₂, and missed our mark. Three of those, all by halogens or their atoms, had a stage for which no path to a stable product was found, and the other five were off by 0.8 eV on average (about 80%). These checks, and any counts of repeated searches, are from calculations in our DFT code, another code. The quickest 26 of 28 steps that were searched afresh in both codes had the same sort of outcome, though in one a search found only a part of the path. Their r²SCAN+rVV10 barriers and other energies differed by a mean 0.018 eV (under 2%), and by at most 0.05 eV but for two reaction energies (0.13 and 0.28 eV), whose searches probably found different products. The other 2 weren't compared.", "In a random 44 steps with a whole barrier, a harder search from another seed moved that by a mean 0.04 eV (3%), and lowered no highest saddle by over 0.05 eV, but in two it found only a barrier 0.3 or 0.5 eV (5 or 48%) higher. Of eight with a partial or stray path, it lowered one by 1.05 eV (75% of those barriers' mean). Of 11 with no barrier, it gave a saddle in one. ", "Energies are electronic ones, extrapolated to no smearing, with no zero-point, thermal or entropy terms and no spin–orbit coupling. They hold for this slab and coverage, and the slab's size wasn't varied for this case.", "A lower adsorbed form may still lie nearby. "], "reacting_bonds": {"mechanism_searched": "The reacting Si atom gains F, and the N atom from which it parts gains H. The proton goes by way of a neighbouring group of the surface, which takes it and gives up one of its own.", "site_and_mechanism": "by a relay", "bonds_to_form": ["Si79–F121", "N76–H122", "N65–H100"], "bonds_to_break": ["F121–H122", "N76–H100", "Si79–N65"]}, "outcome": "Three saddles were found on the path.", "values": [{"quantity": "barrier", "definition": "The energy of saddle 3 less that of the adsorbed complex. It's the path's largest rise from a minimum to a later saddle. The path itself starts 0.13 eV above the latter, and no barrier between those two was calculated.", "eV": {"r²SCAN+rVV10": 1.91, "HSE06-D3(BJ)": 2.09, "rev-vdW-DF2": 1.89, "RPBE": 1.85, "ωB97M-V on a cluster": 2.04}, "agreement": "The slab's 3 methods with dispersion span 0.20 eV, or 10% of r²SCAN+rVV10's value.", "zero_point_term_to_add_eV": {"r²SCAN+rVV10": -0.04}}, {"quantity": "saddle's energy from the gas", "definition": "The energy of saddle 3 less that of the reactants apart. It's negative where the saddle lies below the gas's level.", "eV": {"r²SCAN+rVV10": 1.01, "HSE06-D3(BJ)": 1.24, "rev-vdW-DF2": 1.03, "RPBE": 1.34, "ωB97M-V on a cluster": 1.28}, "agreement": "The slab's 3 methods with dispersion agree on the sign, and span 0.23 eV, or 23% of r²SCAN+rVV10's value. RPBE, without dispersion, has the same sign as r²SCAN+rVV10.", "zero_point_term_to_add_eV": {"r²SCAN+rVV10": -0.01}}, {"quantity": "reverse barrier", "definition": "The energy of saddle 3 less that of the path's end. It's the largest such rise on the way back from the path's end.", "eV": {"r²SCAN+rVV10": 1.5, "HSE06-D3(BJ)": 1.52, "rev-vdW-DF2": 1.4, "RPBE": 1.41, "ωB97M-V on a cluster": 1.65}, "agreement": "The slab's 3 methods with dispersion span 0.12 eV, or 8% of r²SCAN+rVV10's value.", "zero_point_term_to_add_eV": {"r²SCAN+rVV10": -0.12}}, {"quantity": "adsorption energy", "definition": "The energy of the adsorbed complex less that of the reactants apart. It's negative where the gas binds, before it reacts. Only places near the reacting sites were searched.", "eV": {"r²SCAN+rVV10": -0.9, "HSE06-D3(BJ)": -0.85, "rev-vdW-DF2": -0.86, "RPBE": -0.51, "ωB97M-V on a cluster": -0.76}, "agreement": "The slab's 3 methods with dispersion agree on the sign, and span 0.05 eV, or 6% of r²SCAN+rVV10's value. RPBE, without dispersion, has the same sign as r²SCAN+rVV10.", "zero_point_term_to_add_eV": {"r²SCAN+rVV10": 0.03}}, {"quantity": "reaction energy", "definition": "The energy of the path's end less that of the reactants apart. It's negative where the step releases energy. The product is the minimum in which this path ends, and may not be the lowest.", "eV": {"r²SCAN+rVV10": -0.49, "HSE06-D3(BJ)": -0.28, "rev-vdW-DF2": -0.37, "RPBE": -0.07, "ωB97M-V on a cluster": -0.38}, "agreement": "The slab's 3 methods with dispersion agree on the sign, and span 0.21 eV, or 43% of r²SCAN+rVV10's value. RPBE, without dispersion, has the same sign as r²SCAN+rVV10.", "zero_point_term_to_add_eV": {"r²SCAN+rVV10": 0.11}}, {"quantity": "reaction energy to the lowest product found", "definition": "The same equation's energy, to the lowest product of a separate search over sites and conformers, which a learned potential proposed and DFT relaxed. No path to that product was calculated. This case's series take this value. Its route or site: by a relay.", "eV": {"r²SCAN+rVV10": -0.85, "HSE06-D3(BJ)": -0.63, "rev-vdW-DF2": -0.76, "RPBE": -0.45}, "agreement": "The slab's 3 methods with dispersion agree on the sign, and span 0.22 eV, or 26% of r²SCAN+rVV10's value. RPBE, without dispersion, has the same sign as r²SCAN+rVV10."}], "rate_constants": {"about": "log₁₀ of rates in s⁻¹ over one saddle at one site, by harmonic transition-state theory. Each takes its method's energies, and r²SCAN+rVV10's quantum vibrations of the atoms that the zero-point terms cover, with those under 50 cm⁻¹ raised to that. The spread is that of the methods with dispersion. It isn't the whole error, since tunnelling, other paths, anharmonic motion and the other atoms' entropy are left out. None is given where a barrier is too low for the theory, or from a molecule that the method binds by under 3kT. They haven't been checked against measurements, and aren't rates of growth or etching.", "tables": [{"of": "From the gas over saddle 3. It's for a free site and an ideal gas at 1 Torr, and holds while adsorbed molecules mostly desorb again. None is given where they would mostly fill the site.", "rates": [{"celsius": 250, "log10_per_second": {"r²SCAN+rVV10": -6.9, "HSE06-D3(BJ)": -9.1, "rev-vdW-DF2": -7.0, "RPBE": -10.1, "ωB97M-V on a cluster": -9.4}, "spread_in_decades": 2.5}, {"celsius": 600, "log10_per_second": {"r²SCAN+rVV10": -3.0, "HSE06-D3(BJ)": -4.3, "rev-vdW-DF2": -3.1, "RPBE": -4.9, "ωB97M-V on a cluster": -4.6}, "spread_in_decades": 1.6}]}, {"of": "From the adsorbed complex over saddle 3. The molecule can desorb instead, so this doesn't rank gases by how readily they react.", "rates": [{"celsius": 25, "log10_per_second": {"r²SCAN+rVV10": -19.2, "HSE06-D3(BJ)": -22.2, "rev-vdW-DF2": -18.8, "RPBE": -18.1, "ωB97M-V on a cluster": -21.3}, "spread_in_decades": 3.4}, {"celsius": 250, "log10_per_second": {"r²SCAN+rVV10": -5.4, "HSE06-D3(BJ)": -7.2, "rev-vdW-DF2": -5.2, "RPBE": -4.8, "ωB97M-V on a cluster": -6.7}, "spread_in_decades": 2.0}, {"celsius": 600, "log10_per_second": {"r²SCAN+rVV10": 1.9, "HSE06-D3(BJ)": 0.8, "rev-vdW-DF2": 2.0, "RPBE": 2.2, "ωB97M-V on a cluster": 1.1}, "spread_in_decades": 1.2}]}, {"of": "Backwards from the path's end over saddle 3.", "rates": [{"celsius": 25, "log10_per_second": {"r²SCAN+rVV10": -10.7, "HSE06-D3(BJ)": -11.0, "rev-vdW-DF2": -9.0, "RPBE": -9.1, "ωB97M-V on a cluster": -13.3}, "spread_in_decades": 4.3}, {"celsius": 250, "log10_per_second": {"r²SCAN+rVV10": -0.5, "HSE06-D3(BJ)": -0.8, "rev-vdW-DF2": 0.4, "RPBE": 0.4, "ωB97M-V on a cluster": -2.0}, "spread_in_decades": 2.4}, {"celsius": 600, "log10_per_second": {"r²SCAN+rVV10": 4.9, "HSE06-D3(BJ)": 4.7, "rev-vdW-DF2": 5.4, "RPBE": 5.4, "ωB97M-V on a cluster": 4.0}, "spread_in_decades": 1.4}]}]}, "notes": ["Where two minima follow each other on the path, the saddle between them wasn't located. They can differ in conformation or in bonding."], "states": {"about": "All of these are r²SCAN+rVV10's, unless a key names another method. An atom's number is its place in the cell, and a bonded neighbour is any atom within about 1.3 times the sum of the covalent radii, which at a saddle can be a mere contact. Energies count from the surface before the step, with any arriving gas far away. An imaginary wavenumber is from DFT's curvature along a direction that the optimiser's model gave, so its size is roughly a lower limit. A slab's gap and edges are those of the whole thin slab at its k-points, surface states and underside included, so they aren't the material's own. Where a molecule has no bound empty level, its LUMO is a state of its box. The dipole is the whole cell's, and is positive where its positive end is on top. Bader's charges are from VASP's smooth valence density, in basins that critic2 found, and in tests lay up to 0.23 e from those of our DFT code (about 6% of Si's, and 10% of H's). ", "in_order": [{"state": "the surface before the step", "is": "a minimum", "lengths_Å": {"N65–H100": 2.82, "N76–H100": 1.01, "Si79–N65": 1.73}, "stiff_vibrations_per_cm": [1589, 3427, 3522, 3531], "bonded_neighbours_Å": {"N65": "Si79 1.73, Si58 1.73, Si59 1.74", "N76": "H100 1.01, Si58 1.72, Si52 1.72", "Si79": "N103 1.73, N67 1.73, N65 1.73, N69 1.74", "H100": "N76 1.01"}, "bader_charges_e": {"N65": -2.32, "N76": -1.99, "Si79": 3.1, "H100": 0.45}, "gap_eV": {"r²SCAN+rVV10": 4.13, "HSE06-D3(BJ)": 4.68}, "band_edges_from_the_vacuum_eV": {"r²SCAN+rVV10": {"highest_filled": -4.84, "lowest_empty": -0.72}, "HSE06-D3(BJ)": {"highest_filled": -5.51, "lowest_empty": -0.84}}, "dipole_e_Å": 0.64}, {"state": "the arriving gas", "is": "a molecule of HF", "lengths_Å": {"F121–H122": 0.92}, "stiff_vibrations_per_cm": [4055], "bonded_neighbours_Å": {"F121": "H122 0.92", "H122": "F121 0.92"}, "bader_charges_e": {"F121": -0.77, "H122": 0.77}, "homo_lumo_gap_eV": {"r²SCAN+rVV10": 9.72, "HSE06-D3(BJ)": 10.73}}, {"state": "the adsorbed complex", "is": "a minimum off the path, the lowest that was found with the gas whole, which may lie at another site", "energy_eV": -0.9, "lengths_Å": {"F121–H122": 1.09, "H122–N105": 1.37, "H122–Si81": 2.43}, "stiff_vibrations_per_cm": [1303, 1317, 1366, 1594, 3423, 3506, 3529], "bonded_neighbours_Å": {"Si81": "N72 1.72, N69 1.72, N64 1.73, N105 1.76", "N105": "H112 1.02, H117 1.02, Si81 1.76", "F121": "H122 1.09", "H122": "F121 1.09"}, "bader_charges_e": {"Si81": 3.1, "N105": -1.68, "F121": -0.82, "H122": 0.66, "sum over the atoms from the gas": -0.15}, "gap_eV": {"r²SCAN+rVV10": 3.96, "HSE06-D3(BJ)": 4.56}, "dipole_e_Å": 0.61}, {"state": "the path's start", "is": "a minimum", "energy_eV": -0.76, "lengths_Å": {"Si79–F121": 5.49, "N76–H122": 1.5, "N65–H100": 2.57, "F121–H122": 1.02, "N76–H100": 1.04, "Si79–N65": 1.72}}, {"state": "saddle 1", "is": "a saddle", "energy_eV": -0.02, "lengths_Å": {"Si79–F121": 3.02, "N76–H122": 1.02, "N65–H100": 2.76, "F121–H122": 2.03, "N76–H100": 1.04, "Si79–N65": 1.73}, "angles_deg": {"H122–F121–Si79": 133, "N65–Si79–F121": 59, "F121–H122–N76": 93, "H100–N76–H122": 106, "N76–H100–N65": 91, "Si79–N65–H100": 133}, "stiff_vibrations_per_cm": [1449, 1569, 3153, 3353, 3425, 3546], "bonded_neighbours_Å": {"N65": "Si59 1.70, Si58 1.73, Si79 1.73", "Si79": "N103 1.72, N65 1.73, N67 1.73, N69 1.73", "H100": "N76 1.04", "F121": "Si58 2.13", "H122": "N76 1.02"}, "bader_charges_e": {"N65": -2.31, "N76": -1.8, "Si79": 3.1, "H100": 0.5, "F121": -0.86, "H122": 0.5, "sum over the atoms from the gas": -0.35}, "gap_eV": {"r²SCAN+rVV10": 4.36, "HSE06-D3(BJ)": 5.0}, "dipole_e_Å": 0.37, "other_bonds_since_the_reactants": "Si58–F121 formed"}, {"state": "intermediate 1", "is": "a minimum", "energy_eV": -0.03, "lengths_Å": {"Si79–F121": 2.92, "N76–H122": 1.02, "N65–H100": 2.79, "F121–H122": 2.07, "N76–H100": 1.04, "Si79–N65": 1.72}, "other_bonds_since_the_reactants": "Si58–F121 formed"}, {"state": "intermediate 2", "is": "a minimum", "energy_eV": -0.19, "lengths_Å": {"Si79–F121": 3.32, "N76–H122": 1.03, "N65–H100": 2.63, "F121–H122": 3.66, "N76–H100": 1.03, "Si79–N65": 1.73}, "other_bonds_since_the_reactants": "Si81–F121 formed"}, {"state": "saddle 2", "is": "a saddle", "energy_eV": 0.4, "lengths_Å": {"Si79–F121": 1.92, "N76–H122": 1.03, "N65–H100": 2.7, "F121–H122": 3.31, "N76–H100": 1.03, "Si79–N65": 1.8}, "angles_deg": {"H122–F121–Si79": 122, "N65–Si79–F121": 80, "F121–H122–N76": 83, "H100–N76–H122": 112, "N76–H100–N65": 88, "Si79–N65–H100": 128}, "stiff_vibrations_per_cm": [1414, 1566, 3224, 3303, 3545, 3646], "bonded_neighbours_Å": {"N65": "Si59 1.71, Si58 1.72, Si79 1.80", "Si79": "N103 1.74, N69 1.74, N65 1.80, N67 1.83, F121 1.92", "H100": "N76 1.03", "F121": "Si79 1.92, Si81 2.02", "H122": "N76 1.03"}, "bader_charges_e": {"N65": -2.29, "N76": -1.77, "Si79": 3.12, "H100": 0.48, "F121": -0.89, "H122": 0.49, "sum over the atoms from the gas": -0.39}, "gap_eV": {"r²SCAN+rVV10": 4.18, "HSE06-D3(BJ)": 4.81}, "dipole_e_Å": 0.49, "other_bonds_since_the_reactants": "Si81–F121 formed"}, {"state": "intermediate 3", "is": "a minimum", "energy_eV": -0.21, "lengths_Å": {"Si79–F121": 1.66, "N76–H122": 1.03, "N65–H100": 2.72, "F121–H122": 4.32, "N76–H100": 1.03, "Si79–N65": 2.07}}, {"state": "saddle 3", "is": "a saddle", "energy_eV": 1.01, "lengths_Å": {"Si79–F121": 1.61, "N76–H122": 1.02, "N65–H100": 1.43, "F121–H122": 4.45, "N76–H100": 1.33, "Si79–N65": 2.94}, "angles_deg": {"H122–F121–Si79": 115, "N65–Si79–F121": 63, "F121–H122–N76": 78, "H100–N76–H122": 113, "N76–H100–N65": 129, "Si79–N65–H100": 136}, "imaginary_wavenumber_per_cm": 1582, "stiff_vibrations_per_cm": [1342, 1570, 1735, 3457, 3457, 3542], "bonded_neighbours_Å": {"N65": "Si58 1.66, Si59 1.67", "Si79": "F121 1.61, N67 1.73, N69 1.73, N103 1.74", "H100": "N76 1.33, Si58 1.80", "F121": "Si79 1.61", "H122": "N76 1.02"}, "bader_charges_e": {"N65": -2.12, "N76": -1.88, "Si79": 3.13, "H100": 0.47, "F121": -0.87, "H122": 0.47, "sum over the atoms from the gas": -0.4}, "gap_eV": {"r²SCAN+rVV10": 4.1, "HSE06-D3(BJ)": 4.64}, "dipole_e_Å": 0.61, "other_bonds_since_the_reactants": "Si58–H100 formed"}, {"state": "the path's end", "is": "a minimum", "energy_eV": -0.49, "lengths_Å": {"Si79–F121": 1.63, "N76–H122": 1.01, "N65–H100": 1.02, "F121–H122": 4.5, "N76–H100": 2.8, "Si79–N65": 2.88}, "stiff_vibrations_per_cm": [1567, 3442, 3470, 3538, 3559], "bonded_neighbours_Å": {"N65": "H100 1.02, Si59 1.71, Si58 1.72", "Si79": "F121 1.63, N69 1.72, N67 1.72, N103 1.73", "H100": "N65 1.02", "F121": "Si79 1.63", "H122": "N76 1.01"}, "bader_charges_e": {"N65": -2.0, "N76": -1.98, "Si79": 3.13, "H100": 0.46, "F121": -0.87, "H122": 0.43, "sum over the atoms from the gas": -0.44}, "gap_eV": {"r²SCAN+rVV10": 3.93, "HSE06-D3(BJ)": 4.5}, "dipole_e_Å": 0.7}]}, "structures": {"about": "Positions in Å of the reacting groups and the atoms that hold them, with the vacuum along +z. The minima and saddles are r²SCAN+rVV10's. The slab is periodic in its plane, so two bonded atoms may be printed a cell apart."}, "run_times": ["search for the lowest product with the learned potential PET-MAD and D3(BJ), 2 runs (122 atoms): 781 to 837 s each on 16 vCPUs (AMD EPYC).", "search for the step's paths with the learned potential PET-MAD and D3(BJ) (122 atoms): 17,242 s on 16 vCPUs (AMD EPYC).", "starts for a second search with the learned potential PET-MAD and D3(BJ) (122 atoms): 644 s on 8 vCPUs (AMD EPYC).", "searches for saddles and their ends with a learned potential, and not DFT (122 atoms): 207 s on one shared H100.", "first guesses at the step's saddles with the learned potential PET-MAD and D3(BJ) (122 atoms): 367 s on 16 vCPUs (AMD EPYC).", "relaxations with a learned potential, and not DFT (122 atoms): 41 s on one shared H100.", "checks of the proposed structures with the learned potential PET-MAD and D3(BJ) (122 atoms): 28 s on 8 vCPUs (Intel Xeon).", "search for adsorbed complexes with the learned potential PET-MAD and D3(BJ) (122 atoms): 740 s on 16 vCPUs (Intel Xeon).", "single points of a molecule or a capped cluster in HSE06-D3(BJ), ωB97M-V, r²SCAN+rVV10, in a triple-zeta basis, in PySCF, 6 runs (33 to 35 atoms): 308 to 425 s each on 16 vCPUs (AMD EPYC, Intel Xeon).", "single points of a molecule or a capped cluster in HSE06-D3(BJ), ωB97M-V, r²SCAN+rVV10, in a triple-zeta basis, in PySCF (2 atoms): 10 s on 8 vCPUs (AMD EPYC)."]}